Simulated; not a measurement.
{"formula": "RbNaCaCl4", "space_group": "Imma", "property": "Bader charges", "method": {"name": "r²SCAN+rVV10, with Bader's analysis of the density", "program": "our DFT code", "known_error": "In our tests on over 100 crystals, our DFT code's and VASP's mean charges of an element differed by 0.01 e in the median, and by about 0.3 e at most, in perchlorates, where our DFT code's match a calculation with all the electrons."}, "notes": ["A Bader charge is not an oxidation state: in a salt it's usually smaller, and in an alloy it also counts how the atoms share the space.", "Our own script averages the atoms' charges, and gives any maximum of the density on a bond between two like atoms of a non-metal or metalloid to those atoms.", "The remaining notes are on the crystal's structure and ground state.", "The gap of a halide in r²SCAN+rVV10 is typically 25 to 35% too narrow, by our tests."], "values": {"mean_charges_e": {"Rb": 0.87, "Na": 0.89, "Ca": 1.6, "Cl": -0.84}, "mean_basin_volumes_Å3": {"Rb": 29.3, "Na": 10.3, "Ca": 13.3, "Cl": 37.9}}, "structure": {"cell": {"a": 8.075, "b": 7.806, "c": 13.737}, "sites": [["Rb", "4e", 0, 0.25, 0.6081], ["Na", "4a", 0, 0, 0], ["Ca", "4c", 0.25, 0.25, 0.25], ["Cl", "8h", 0, 0.0147, 0.2253], ["Cl", "8i", 0.2357, 0.25, 0.0512]], "relaxed_in": "r²SCAN+rVV10", "starting_structure": "a calculated one from the Alexandria database"}, "ground_state": {"method": "r²SCAN+rVV10", "program": "our DFT code", "energy_above_hull_meV_per_atom": 92, "magnetic_order": "none"}, "notes_on_the_results": {"notes": ["The basins leave out 6% of the cell, where the density is under 0.001 electrons per bohr³."]}, "run_times": {"this_property": ["Our DFT code, r²SCAN+rVV10 single point with Bader charges (14 atoms, 96 k-points): 30 s on 4 vCPUs (Intel Xeon)."]}}